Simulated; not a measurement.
{"formula": "Sc4ZrIn3", "space_group": "I4/mmm", "property": "optical response and colour of a metal", "method": {"name": "r²SCAN", "program": "dft", "known_error": "In our tests on 21 metals, its reflectance near 633 nm missed the measured one by 4 percentage points in the median, but by 19 to 28 in copper, TiN and AuAl₂, and in an earlier test by 38 in VN."}, "notes": ["The spectrum is that of independent particles, without local fields or spin–orbit coupling. The free electrons' damping isn't calculated, but taken as 0.1 eV. The transitions between bands are smeared by 0.1 eV, and their lifetimes, which would smooth peaks and dips, are left out.", "A reflectance is a flat surface's at normal incidence, and the colour is that of its mirror reflection in daylight. They and ε are means over polarisations. The film is free-standing and has that mean ε, and the sunlight is AM1.5G. The sphere is far smaller than the wavelength, and a value for a range is a mean over photon energy. The dip is the lowest clear local minimum from 390 to 750 nm, and its place is only rough.", "The lowest plasmon is taken as the first energy at which ε₁ rises through zero with an ε₂ under 2, or under 5 if that zero is sharp. The strongest peak of energy loss can lie far higher. Over 8 eV ε₁ often grazes zero, so the plasmon can be many eV wide, and another zero could have counted. Its energy hasn't been tested against measurement."], "structure": {"cell": {"a": 4.572, "c": 17.235}, "sites": [["Sc", "8g", 0, 0.5, 0.1273], ["Zr", "2a", 0, 0, 0], ["In", "2b", 0, 0, 0.5], ["In", "4e", 0, 0, 0.2502]], "relaxed_in": "r²SCAN", "starting_structure": "a calculated one from the Alexandria database"}, "values": {"unscreened_plasma_energy_of_free_electrons_eV": 2.63, "least_unscreened_plasma_energy_over_polarisations_eV": 1.72, "polarisation_of_plasmon_and_onset": "across c", "lowest_plasmon_eV": 13.33, "interband_onset_eV": null, "reflectance_percent": {"450 nm": 44, "550 nm": 53, "633 nm": 54, "650 nm": 53}, "permittivity_at_633_nm": {"ε1": -0.68, "ε2": 19}, "dip_in_reflectance": {"wavelength_nm": 410, "reflectance_percent": 42}, "interband_ε2": {"0.5 eV": 76, "0.75 eV": 47, "1 eV": 40, "1.25 eV": 29, "1.5 eV": 20, "2 eV": 19, "3 eV": 11, "5 eV": 9.0}, "plasmonic_quality_−ε1/ε2_at_633_nm": 0.03, "colour_CIELAB": {"L*": 78, "a*": -2, "b*": 8, "C*": 8}, "sunlight_absorbed_by_an_opaque_piece_percent": 43, "daylight_through_a_10_nm_film_percent": 28, "width_of_hyperbolic_range_eV": 0.0, "absorption_of_a_small_sphere_in_water_um2_per_um3": {"400 to 700 nm": 18, "700 to 1350 nm": 5.9}, "mean_interband_ε2_from_800_to_2500_nm": 39}, "ground_state": {"method": "r²SCAN", "program": "dft", "energy_above_hull_meV_per_atom": 62, "magnetic_order": "none"}, "notes_on_the_results": {"notes": ["The free electrons' plasma energy is 2.63 eV (3.0 across c and 1.7 along c). The plasmon is given for light polarised across c, where the crystal conducts best. That polarisation's ε₁ first rises through zero at 1.49 eV, but with an ε₂ of 20 that is too damped to count as a plasmon. The lowest zero that is sharp, or has little loss, is the plasmon at 13.33 eV.", "For light polarised across c, the ε₂ of the transitions between bands is already over 1 at 0.3 eV, the lowest energy that is looked at, so no onset is given. A clear window, in which it stays under 1 just above the plasmon, is looked for only where the plasmon lies under 5 eV.", "At 633 nm, depending on the polarisation, it reflects 55% across c and 51% along c, a contrast of 4 points.", "The absorption of a small sphere of it in water has no strong, clear peak between 0.5 and 5 eV, but rises to 59 μm² per μm³ by 5 eV. The sphere's plasmon needs ε₁ near −3.5 and a small ε₂.", "From 3.59 eV to 4.13 eV, ε₁ is negative for one polarisation and positive for another, and that is the widest of several such stretches. But to count as hyperbolic it has to be larger in size than ε₂ in both, and no such range is 0.05 eV wide. Within that stretch it comes nearest at 3.80 eV, where ε is −1.7 + 9.5i across c and 1.7 + 8.8i along c."]}, "run_times": {"this_property": ["r²SCAN single point with independent-particle optics (8 atoms, 400 k-points, 200-point k-mesh for the optics, 126 bands, k·p interpolation between the k-points): 35 s on 4 vCPUs (AMD EPYC)."]}}